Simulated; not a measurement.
{"material": "amorphous SiO₂/largely crystalline HfO₂ with an oxide layer of 50% Mo and 50% Ti", "family": "dipole layers between amorphous silica and largely crystalline hafnia", "design": {"dopant": "Mo", "codopant": "Ti", "share": 50}, "added_cations_1e14_per_cm2": {"Mo": 3.63, "Ti": 3.63}, "method": "Learned potentials made this structure. NEP89 quenched the two films, and PET-MAD relaxed them, and then, with every mass set to 25 u, melted the middle of the stack at 5000 K, held it at 3200 K for 4.5 ps, cooled it to 1400 K in 9 ps and then to 100 K, and relaxed it. r²SCAN at 500 eV (PAW, Γ point, dipole correction) then relaxed it for up to 12 steps, towards 0.12 eV/Å. Atoms tagged 0 stayed where the potentials put them, and those tagged 2 moved as one body. The undoped stacks' and crystalline oxides' values were calculated beforehand in the DFT code, with the same PAW files. A threshold shift is the vacuum step of a blank, which is the same stack with a layer of HfO₂, less this stack's.", "check_against_measurements": "This method missed its check: for six elements, differences between mean shifts were 0.32 V off, where 0.25 was allowed and predicting no change gives 0.44. That supports a large change's direction, and not its size. The other quantities are unchecked. No measured shift was compared for Mo. Measured with Ti alone, in other stacks: about +0.25 V for 1 nm of its oxide (Maeng et al., Applied Physics Letters 96, 082905, 2010).", "limits": "There is no silicon channel, gate metal or fixed charge, and the layer was put at the interface by hand. The potentials have no explicit long-range electrostatics. PET-MAD's energies favour large dipoles more than r²SCAN's do, so it probably exaggerates differences between layers. The slab's free faces can set its gap. The melt's height is fixed by an assumed volume for each oxide, which the added thickness mostly repeats.", "note": "This is one small glass. Its step scatters from glass to glass by 0.6 to 1.2 V, depending on the layer, so only the mean of many is a prediction. A state's shares are as the DFT code divides it among the atoms, and another division would give other shares.", "zero_of_the_shifts": "The blank only adds HfO₂ to HfO₂, which should shift nothing, yet its vacuum step lies 0.26 ± 0.05 V from that of the stack with no layer, for an unknown cause. So the zero of these shifts is unsure by about that much, and those from the blank were mostly more negative than the measured ones.", "threshold_shift_of_all_cells_V": {"mean": -0.268, "standard_error": 0.067, "cells": 127, "mean_from_the_stack_with_no_layer": -0.002}, "r2SCAN": {"vacuum_step_hafnia_less_silica_eV": -1.037, "slab_gap_eV": 2.505, "highest_filled_state_shares": {"O": 0.95, "Si": 0.0, "Hf": 0.05, "Mo": 0.0, "Ti": 0.0}, "lowest_empty_state_shares": {"O": 0.38, "Si": 0.01, "Hf": 0.01, "Mo": 0.49, "Ti": 0.11}, "threshold_shift_V": 0.071, "largest_force_left_eV_per_angstrom": 0.056, "dopants": {"Mo": {"effective_coordination_number": 3.9, "oxygen_bond_angstrom": 1.777, "share_of_its_oxygens_on_Si": 0.44, "share_of_its_oxygens_on_Hf": 0.22}, "Ti": {"effective_coordination_number": 4.71, "oxygen_bond_angstrom": 1.892, "share_of_its_oxygens_on_Si": 0.27, "share_of_its_oxygens_on_Hf": 0.4}}, "Si_O_Si_bridges": 42, "oxygens_on_one_Si": 12, "O_O_bonds": 0}, "HSE06_on_that_structure": {"vacuum_step_hafnia_less_silica_eV": -1.115, "slab_gap_eV": 3.553}, "structure_from_the_learned_potentials": {"cell_angstrom": [10.5, 10.5, 30.0], "elements": "O Si Si Si O O O Si O O O O O O O Si O O Si Si O O Si O O Si O O Si O Si O Si O Si O O O Si O O O O O Si Si O O O Si O O O O Si O O Si O O O O O Si O Si O Si Si Si O O O O Hf O O O Hf Hf O Hf O Hf Hf O O Hf O O O O Hf O O O O Hf Hf O O O Hf O O Hf O O O O Hf O Hf Hf O O Hf Hf Hf O O O O O O O O O Hf O O Hf Hf Hf Hf O O O O Hf O O O O O O O O O O O O O O O O Mo Ti Ti O Mo O O O O O O Mo O Ti Mo Ti", "tags": "0001010110010101001110110111000101111000000100001001010101111010110001011212121111122222121211121222222211212221121212112122121111212212112221111111111111111111111111111111", "positions_angstrom": [[7.743, 0.365, 5.69], [9.655, 6.299, 8.309], [7.18, 1.645, 6.566], [9.05, 6.967, 11.411], [1.966, 5.513, 5.892], [2.367, 3.333, 9.784], [10.245, 7.582, 7.524], [2.629, 9.633, 10.405], [2.663, 0.742, 10.619], [6.762, 8.245, 5.496], [7.498, 1.3, 8.143], [0.423, 1.936, 11.164], [8.402, 5.485, 7.659], [6.258, 9.062, 12.456], [0.429, 5.288, 8.231], [0.641, 1.844, 12.777], [3.124, 0.401, 6.917], [3.268, 7.054, 7.655], [1.453, 7.399, 12.145], [1.989, 3.716, 14.52], [9.183, 6.652, 9.827], [9.973, 4.476, 5.939], [3.989, 6.104, 11.315], [4.624, 7.112, 12.417], [5.882, 6.712, 7.483], [7.625, 5.617, 13.765], [8.658, 8.523, 11.644], [7.213, 10.132, 10.228], [1.796, 0.036, 7.787], [5.55, 1.588, 6.366], [4.544, 6.226, 8.241], [1.562, 8.821, 11.354], [3.195, 3.532, 8.333], [8.006, 5.996, 12.218], [8.408, 0.905, 14.028], [7.928, 3.959, 17.056], [8.727, 4.808, 14.576], [1.057, 1.199, 8.681], [6.973, 10.341, 8.692], [4.412, 6.795, 5.357], [4.245, 4.676, 7.859], [9.366, 8.758, 5.505], [4.045, 2.17, 8.442], [4.337, 4.555, 11.673], [7.913, 9.271, 6.085], [8.308, 4.665, 6.261], [7.144, 5.593, 5.458], [2.264, 9.379, 8.832], [9.714, 6.299, 16.701], [2.872, 6.86, 6.077], [5.365, 10.351, 8.334], [4.618, 6.375, 9.844], [7.734, 9.245, 7.734], [4.102, 9.106, 10.846], [6.051, 6.814, 5.872], [1.204, 3.3, 13.165], [7.751, 3.126, 6.235], [7.537, 9.673, 11.717], [2.346, 2.275, 15.306], [3.942, 9.573, 13.464], [10.476, 6.786, 12.125], [1.903, 3.441, 7.321], [0.858, 4.576, 15.329], [0.908, 4.65, 6.798], [2.397, 6.337, 11.368], [4.697, 8.736, 12.315], [0.64, 10.018, 6.816], [0.274, 8.526, 6.324], [4.538, 0.976, 7.484], [1.629, 1.883, 10.055], [1.712, 7.989, 5.687], [7.929, 0.486, 12.55], [7.781, 7.925, 17.148], [2.234, 5.879, 22.822], [10.066, 2.382, 20.47], [10.208, 2.384, 22.616], [8.52, 9.427, 19.07], [2.235, 9.379, 22.825], [4.832, 2.391, 20.484], [4.651, 5.821, 20.42], [6.148, 2.584, 18.96], [9.95, 5.918, 20.538], [1.228, 2.268, 19.143], [3.701, 9.378, 24.222], [6.365, 0.635, 23.12], [7.48, 2.386, 22.823], [4.953, 5.884, 22.638], [6.365, 7.633, 23.121], [8.544, 5.952, 19.041], [4.996, 0.632, 24.595], [0.762, 6.071, 19.013], [7.811, 4.135, 24.639], [9.985, 9.392, 20.53], [6.068, 4.13, 20.982], [3.557, 3.904, 20.304], [7.478, 9.385, 22.826], [3.485, 9.428, 18.606], [3.701, 2.378, 24.222], [8.958, 2.383, 24.203], [10.25, 7.634, 24.57], [7.81, 0.636, 24.638], [10.206, 5.882, 22.615], [3.7, 5.878, 24.22], [4.952, 9.384, 22.639], [0.899, 0.574, 20.999], [2.152, 0.521, 19.358], [2.553, 7.628, 24.639], [8.918, 0.664, 20.836], [2.553, 4.128, 24.638], [4.996, 7.63, 24.596], [1.121, 0.628, 23.103], [6.081, 5.889, 19.048], [2.079, 7.635, 19.141], [1.121, 4.128, 23.101], [3.616, 0.62, 20.728], [2.552, 0.628, 24.643], [7.461, 4.19, 19.27], [8.958, 5.882, 24.203], [1.887, 4.339, 19.022], [2.895, 3.825, 17.372], [10.251, 4.13, 24.571], [8.823, 7.663, 20.825], [10.248, 0.633, 24.571], [4.996, 4.132, 24.597], [6.098, 7.688, 20.955], [4.954, 2.385, 22.64], [6.157, 0.636, 20.923], [6.289, 2.916, 12.247], [4.729, 9.332, 20.533], [3.238, 5.954, 18.962], [2.236, 2.377, 22.825], [7.416, 7.623, 19.34], [1.12, 7.629, 23.101], [8.957, 9.383, 24.203], [7.474, 0.65, 19.346], [7.48, 5.884, 22.824], [0.876, 7.675, 20.939], [8.849, 4.101, 20.732], [7.811, 7.633, 24.637], [6.365, 4.134, 23.121], [10.206, 9.383, 22.616], [6.608, 0.728, 17.311], [3.878, 1.418, 18.268], [0.844, 4.189, 20.904], [5.976, 9.375, 18.915], [1.937, 9.938, 15.412], [9.893, 1.461, 13.752], [7.611, 1.989, 14.915], [3.402, 4.395, 14.219], [8.646, 2.284, 18.961], [3.557, 7.716, 20.63], [8.178, 10.013, 14.93], [5.669, 8.924, 15.974], [0.033, 3.986, 17.735], [0.903, 9.437, 19.008], [1.849, 7.541, 13.738], [1.347, 8.294, 15.395], [4.844, 10.329, 17.456], [3.186, 0.576, 14.193], [7.382, 7.126, 14.485], [5.032, 3.631, 13.117], [4.284, 1.986, 13.508], [1.917, 7.588, 16.925], [5.338, 3.094, 16.093], [4.171, 0.529, 15.947], [6.156, 4.919, 13.916], [1.763, 0.727, 13.112], [7.314, 8.532, 15.617], [10.154, 8.401, 15.377], [6.918, 2.46, 16.542], [9.751, 4.69, 16.314], [3.69, 2.48, 16.646]]}, "structure_after_r2SCAN": {"cell_angstrom": [10.5, 10.5, 30.0], "elements": "O Si Si Si O O O Si O O O O O O O Si O O Si Si O O Si O O Si O O Si O Si O Si O Si O O O Si O O O O O Si Si O O O Si O O O O Si O O Si O O O O O Si O Si O Si Si Si O O O O Hf O O O Hf Hf O Hf O Hf Hf O O Hf O O O O Hf O O O O Hf Hf O O O Hf O O Hf O O O O Hf O Hf Hf O O Hf Hf Hf O O O O O O O O O Hf O O Hf Hf Hf Hf O O O O Hf O O O O O O O O O O O O O O O O Mo Ti Ti O Mo O O O O O O Mo O Ti Mo Ti", "tags": "0001010110010101001110110111000101111000000100001001010101111010110001011212121111122222121211121222222211212221121212112122121111212212112221111111111111111111111111111111", "positions_angstrom": [[7.743, 0.365, 5.69], [9.655, 6.299, 8.309], [7.18, 1.645, 6.566], [9.25, 7.069, 11.388], [1.966, 5.513, 5.892], [2.39, 3.349, 9.781], [10.245, 7.582, 7.524], [2.79, 9.65, 10.37], [2.814, 0.763, 10.51], [6.762, 8.245, 5.496], [7.498, 1.3, 8.143], [0.593, 1.883, 11.213], [8.402, 5.485, 7.659], [6.513, 9.128, 12.443], [0.429, 5.288, 8.231], [0.99, 1.836, 12.788], [3.124, 0.401, 6.917], [3.268, 7.054, 7.655], [1.65, 7.466, 12.202], [2.435, 3.789, 14.371], [9.259, 6.694, 9.821], [9.973, 4.476, 5.939], [4.185, 6.141, 11.329], [4.903, 7.16, 12.364], [5.882, 6.712, 7.483], [7.989, 5.662, 13.747], [8.905, 8.643, 11.585], [7.29, 10.175, 10.217], [1.796, 0.036, 7.787], [5.55, 1.588, 6.366], [4.544, 6.226, 8.241], [1.774, 8.859, 11.374], [3.195, 3.532, 8.333], [8.226, 6.108, 12.202], [8.742, 0.959, 13.956], [8.529, 4.175, 16.962], [9.193, 4.951, 14.494], [1.057, 1.199, 8.681], [6.973, 10.341, 8.692], [4.412, 6.795, 5.357], [4.245, 4.676, 7.859], [9.366, 8.758, 5.505], [4.045, 2.17, 8.442], [4.645, 4.603, 11.523], [7.913, 9.271, 6.085], [8.308, 4.665, 6.261], [7.144, 5.593, 5.458], [2.264, 9.379, 8.832], [10.316, 6.552, 16.473], [2.872, 6.86, 6.077], [5.365, 10.351, 8.334], [4.648, 6.475, 9.814], [7.734, 9.245, 7.734], [4.286, 9.168, 10.822], [6.051, 6.814, 5.872], [1.521, 3.319, 13.117], [7.751, 3.126, 6.235], [7.764, 9.772, 11.681], [2.839, 2.398, 15.21], [4.251, 9.594, 13.462], [10.674, 6.866, 12.093], [1.903, 3.441, 7.321], [1.378, 4.718, 15.189], [0.908, 4.65, 6.798], [2.604, 6.347, 11.53], [4.952, 8.784, 12.266], [0.64, 10.018, 6.816], [0.274, 8.526, 6.324], [4.538, 0.976, 7.484], [1.709, 1.87, 10.029], [1.712, 7.989, 5.687], [8.205, 0.6, 12.478], [8.29, 8.132, 17.059], [2.976, 6.171, 22.704], [10.777, 2.658, 20.353], [10.949, 2.676, 22.497], [9.237, 9.685, 18.936], [2.976, 9.672, 22.707], [5.562, 2.674, 20.37], [5.369, 6.102, 20.299], [6.839, 2.85, 18.8], [10.661, 6.189, 20.423], [1.91, 2.555, 19.012], [4.442, 9.67, 24.104], [7.106, 0.927, 23.002], [8.222, 2.678, 22.705], [5.694, 6.176, 22.52], [7.106, 7.925, 23.002], [9.242, 6.222, 18.934], [5.737, 0.924, 24.477], [1.471, 6.345, 18.905], [8.552, 4.427, 24.521], [10.701, 9.664, 20.412], [6.798, 4.399, 20.851], [4.281, 4.176, 20.154], [8.219, 9.677, 22.707], [4.174, 9.699, 18.512], [4.442, 2.67, 24.104], [9.699, 2.676, 24.085], [10.991, 7.926, 24.452], [8.551, 0.928, 24.52], [10.947, 6.175, 22.497], [4.441, 6.17, 24.102], [5.694, 9.676, 22.521], [1.621, 0.87, 20.885], [2.845, 0.815, 19.248], [3.294, 7.92, 24.52], [9.633, 0.924, 20.715], [3.294, 4.421, 24.52], [5.737, 7.922, 24.477], [1.862, 0.921, 22.985], [6.782, 6.172, 18.936], [2.785, 7.91, 19.051], [1.862, 4.42, 22.982], [4.34, 0.917, 20.596], [3.294, 0.92, 24.525], [8.179, 4.454, 19.159], [9.699, 6.174, 24.084], [2.6, 4.628, 18.905], [3.424, 4.098, 17.167], [10.992, 4.422, 24.453], [9.547, 7.941, 20.714], [10.99, 0.925, 24.453], [5.737, 4.424, 24.478], [6.819, 7.974, 20.847], [5.695, 2.677, 22.521], [6.886, 0.936, 20.807], [6.638, 3.016, 11.866], [5.436, 9.613, 20.438], [3.954, 6.232, 18.837], [2.977, 2.669, 22.706], [8.124, 7.898, 19.247], [1.861, 7.922, 22.982], [9.698, 9.675, 24.085], [8.192, 0.899, 19.231], [8.221, 6.176, 22.705], [1.601, 7.958, 20.825], [9.572, 4.373, 20.614], [8.552, 7.925, 24.519], [7.106, 4.426, 23.003], [10.947, 9.675, 22.497], [7.229, 0.948, 17.204], [4.506, 1.705, 18.118], [1.568, 4.47, 20.781], [6.67, 9.667, 18.83], [2.524, 10.179, 15.46], [10.284, 1.361, 13.767], [8.032, 2.106, 14.83], [3.84, 4.435, 13.994], [9.341, 2.547, 18.867], [4.283, 7.986, 20.522], [8.461, 10.038, 14.791], [6.012, 9.017, 16.02], [0.593, 4.295, 17.658], [1.615, 9.722, 18.904], [2.001, 7.713, 13.784], [1.792, 8.584, 15.445], [5.474, 10.589, 17.348], [3.654, 0.683, 14.169], [7.635, 7.12, 14.521], [5.471, 3.653, 12.897], [4.82, 2.022, 13.405], [2.493, 7.817, 16.877], [5.888, 3.374, 16.075], [4.802, 0.781, 15.82], [6.595, 4.818, 13.831], [2.211, 0.822, 13.083], [7.628, 8.599, 15.559], [10.655, 8.916, 15.661], [7.452, 2.702, 16.485], [10.315, 4.91, 16.204], [4.234, 2.718, 16.503]]}, "run_times": ["melt and quench of 2 cells with the learned potential PET-MAD, 64 runs (172 atoms): 2,129 to 6,232 s each on 4 vCPUs (AMD EPYC, Intel Xeon).", "r²SCAN relaxation, 128 runs (172 atoms): 163 to 1,168 s each on 16 vCPUs (AMD EPYC, Intel Xeon).", "HSE06 single point, 4 runs (172 atoms): 788 to 1,011 s each on 16 vCPUs (AMD EPYC)."]}